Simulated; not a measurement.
{"formula": "(H3O)NO3", "space_group": "Pna2_1", "property": "orbital make-up of the electronic states", "method": {"name": "r²SCAN+rVV10, with Löwdin's projections of the states", "program": "our DFT code", "known_error": "In our tests on 61 crystals, our DFT code and VASP agreed within 0.05 eV on a centre and 1 point on a share nine times in ten, but another choice of orbitals often changes a share by 10 to 60% of itself, and typically moves a centre by 0.1 eV, or by 0.3 for an early metal's d and 0.7 for a metal's p."}, "notes": ["Our DFT code projects the states on free atoms' orbitals, made orthogonal by Löwdin's method, and our own script averages over energy, so counts and shares are approximate.", "A shell's centre is the mean energy of the middle 80% of its filled states, over all its element's atoms, and its marks are the means around their 10% and 90% points. Its count includes its share of the bonds, so a formally empty shell has one too.", "What a shell has below the lowest energy that is counted, as in the 2s bands of N, O and F, is left out, so its count can be short.", "Energies are from the valence-band top, and states are counted down to −12 eV. A shell may have gaps between its marks, so its centre is a mean and needn't be a level. Weight in a distant band can pull a mark far out, and the centre too.", "The shares of the highest filled and the lowest empty state are means over any states that are degenerate with them. Those within 0.3 eV can differ, since a flatter band nearby can outweigh that state.", "The rest of the states lies in shells that aren't named, such as most elements' outer s, or in no orbital, as between the atoms.", "The remaining notes are on the crystal's structure and ground state.", "In a crystal of molecules, the gap in r²SCAN+rVV10 was typically 35 to 45% narrower than by G₀W₀ in our tests."], "caution": "The crystal's structure or ground state is in some doubt; see the notes after the results.", "structure": {"cell": {"a": 6.065, "b": 8.47, "c": 5.391}, "sites": [["N", "4a", 0.201, 0.0927, 0], ["H", "4a", 0.0823, 0.2468, 0.3237], ["H", "4a", 0.1109, 0.3621, 0.5716], ["H", "4a", 0.1182, 0.1695, 0.6063], ["O", "4a", 0.0473, 0.2585, 0.5076], ["O", "4a", 0.1081, 0.222, 0.04], ["O", "4a", 0.2141, 0.04, 0.7832], ["O", "4a", 0.2188, 0.5156, 0.6766]], "relaxed_in": "r²SCAN+rVV10", "starting_structure": "a calculated one from the Materials Project"}, "values": {"filled_shells": {"N 2p": {"electrons_per_atom": 1.8, "centre_eV": -7.25, "lower_mark_eV": -8.1, "upper_mark_eV": -6.4}, "H 1s": {"electrons_per_atom": 0.4, "centre_eV": -7.96, "lower_mark_eV": -9.9, "upper_mark_eV": -5.1}, "O 2p": {"electrons_per_atom": 4.6, "centre_eV": -3.45, "lower_mark_eV": -8.3, "upper_mark_eV": -0.4}}, "shares_within_0.3_eV_of_the_valence_band_top_percent": {"O 2p": 99, "H 1s": 1, "the rest": 1}, "shares_within_0.3_eV_of_the_conduction_band_bottom_percent": {"O 2p": 57, "N 2p": 38, "H 1s": 1, "the rest": 4}, "shares_of_the_highest_filled_state_percent": {"O 2p": 99, "the rest": 1}, "shares_of_the_lowest_empty_state_percent": {"O 2p": 56, "N 2p": 38, "H 1s": 1, "the rest": 6}}, "ground_state": {"method": "r²SCAN+rVV10", "program": "our DFT code", "energy_above_hull_meV_per_atom": 0, "magnetic_order": "none"}, "notes_on_the_results": {"notes": ["The remaining notes are on the crystal's structure and ground state.", "Learned potentials relaxed some other structures of this formula and put them higher, and DFT didn't calculate them, so one may still be lower."]}, "run_times": {"this_property": ["Our DFT code, r²SCAN+rVV10 single point with density of states (32 atoms, 60 k-points, 693-point k-mesh for the density of states): 35 s on 16 vCPUs (AMD EPYC)."]}}